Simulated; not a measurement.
{"formula": "Ba3V2O8", "space_group": "R-3m", "property": "the electronic and static permittivities, Born charges and optical vibrations at Γ", "method": {"name": "the dielectric response, starting from the crystal as relaxed in LDA", "program": "our DFT code", "run_in": "LDA", "as_run": ["Our DFT code calculated the response to a field and the vibrations at Γ by perturbation theory in LDA, for the relaxed crystal."], "by_quantity": ["birefringence: LDA, of the electrons alone, at long wavelengths; in size", "refractive index: LDA, of the electrons alone, at long wavelengths"], "in_general": "Perturbation theory gives the electronic permittivity and, except in most magnets, the Born charges. Where it can't take the ground state's functional, another stands in. Harmonic vibrations give the ions' part. Against measurements, r²SCAN's electronic permittivity was typically 5% off (HSE06's 2%), at worst 31% high or 66% low, and the top frequency 3%. Across 120 crystals, r²SCAN's static permittivity was typically 4% off below 20, and 21% above. Our DFT code gives the electrons' response and force constants. A repeat uses VASP. Our own scripts take slopes where runs give only forces or Berry phases, impose symmetry and sum rules, find the modes, and apply Gonze and Lee's formulas."}, "notes": ["Our DFT code calculated the response to a field and the vibrations at Γ by perturbation theory in LDA, for the relaxed crystal."], "caution": "Some of these results are doubtful; see the notes after them.", "structure": {"cell": {"a": 5.652, "c": 20.977}, "sites": [["Ba", "3a", 0, 0, 0], ["Ba", "6c", 0, 0, 0.2047], ["V", "6c", 0, 0, 0.4071], ["O", "6c", 0, 0, 0.3266], ["O", "18h", 0.1635, 0.8365, 0.5652]], "relaxed_in": "LDA", "starting_structure": "a measured one from the Crystallography Open Database"}, "values": {"electronic_permittivity": 4.11, "static_permittivity": null, "refractive_index": 2.027, "birefringence": 0.013, "lowest_optical_vibration_at_Γ_in_cm⁻¹": 27, "highest_vibration_at_Γ_without_the_longitudinal_shift_in_cm⁻¹": 877, "highest_vibration_at_Γ_with_the_longitudinal_shift_in_cm⁻¹": 940}, "notes_on_the_results": {"notes": ["Electronic permittivity ε∞, with the ions held: 4.09 in the plane of a and b and 4.14 along c, with a mean of 4.11. Well below the gap and above the vibrations, the mean gives a refractive index of 2.027, and the birefringence is 0.013, with the higher index for a field along c.", "Born charges in e, as means over directions: Ba1 +2.79, Ba2 +3.10 (principal values +2.85, +2.85 and +3.58), V +3.35, O1 −1.83 (principal values −3.53, −0.98 and −0.98), O2 −2.00 (principal values −3.33, −1.36 and −1.32).", "The static permittivity is too unsure to count as a result. It rests on a polar vibration so soft, at 27 cm⁻¹, that a small error in the forces would change it by more than a fifth. As calculated, the static permittivity would be 40.9 in the plane of a and b and 10.3 along c, with a mean of 30.7. The polar vibrations' mean frequency, weighted by what each adds and taken over inverse squares, is only roughly 32 cm⁻¹.", "Optical vibrations at Γ, without the longitudinal shift, run from 27 to 877 cm⁻¹, and number 36. The lowest one's kinetic energy is 61% Ba and 38% O, and the highest one's 95% O. With the field that a long polar wave brings, the highest frequency in any direction is 940 cm⁻¹, and that vibration's kinetic energy is 72% O and 27% V."], "on_the_method": {"caveats": ["The static permittivity is too unsure to count as a result. It rests on a polar vibration so soft, at 27 cm⁻¹, that a small error in the forces would change it by more than a fifth."]}}, "run_times": {"this_calculation": ["Our DFT code, LDA DFPT Γ-point phonons, permittivity and Born charges with their ground state (13 atoms, 4×4×4 k-mesh, further k-points of its own for the field's response): 15 s on 16 vCPUs (Intel Xeon)."]}}